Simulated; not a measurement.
{"formula": "SrEu2Ti2O7", "space_group": "I4/mmm", "property": "relaxed structure and formation energy", "method": {"name": "r²SCAN", "program": "dft", "known_error": "On oxides and halides in our tests, it missed measured formation enthalpies by 0.07 eV per atom and volumes by 1% on average. Its competing phases and elements may have used any of our builds. Put on one zero, their energies agreed within 0.13 meV per atom in nine of ten, but about one magnetic run in fifty ended in another state."}, "notes": ["A learned potential took the relaxation's first steps, and DFT finished it. No distortion of lower symmetry was looked for, except any that an order of spins or orbitals brings, so the crystal may be unstable against one.", "The hull is built from a list of measured and predicted phases of these elements, in the same method. Most of those were relaxed by a learned potential and then loosely by DFT, which in a few left the potential's cell as it was.", "In our tests the cohesive energies of 22 transition metals missed by 0.4 eV per atom on average, and a compound carries its elements' errors in proportion.", "A label such as O1 counts that element's sites, in the structure's order.", "Our list of phases has no other structure of this formula, so none was compared.", "r²SCAN can make the volume of a compound of divalent Eu 5% too small.", "Its gap is called direct or indirect in the zone of the magnetic cell, which is twice as large as the crystal's primitive cell and folds its bands. r²SCAN puts europium's filled 4f states too high, so the real gap may be much wider than r²SCAN's.", "r²SCAN can choose the wrong magnetic order, or give one to a crystal that really has none."], "values": {"formation_energy_eV_per_atom": -3.411, "energy_above_hull_meV_per_atom": 0, "cohesive_energy_eV_per_atom": 6.36, "band_gap_eV": 0.11, "gap_is_direct": false, "least_direct_gap_eV": 0.16, "density_g_per_cm3": 6.52, "volume_Å3_per_atom": 12.72, "magnetic_order": "antiferromagnetic", "kind_of_order_is_decided_in_this_method": true, "net_moment_μB_per_formula_unit": 0.0, "dimensions_of_bonding": 3, "is_polar": false, "nearest_neighbours_Å": {"Ti–O": 1.95, "Eu–O": 2.38, "Sr–O": 2.76}, "neighbours": {"Sr": "12 O (4 at 2.76 and 8 at 2.78 Å) [SrO₁₂ cuboctahedron]", "Eu": "9 O (1 at 2.38, 4 at 2.59 and 4 at 2.77 Å)", "Ti": "6 O (4 at 1.95 and 2 at 1.98 Å) [TiO₆ octahedron]", "O1": "2 Ti at 1.98 Å (180° apart) and 4 Sr at 2.76 Å", "O2": "1 Ti at 1.98 Å and 5 Eu (1 at 2.38 and 4 at 2.77 Å)", "O3": "2 Ti at 1.95 Å (180° apart), 2 Eu at 2.59 Å and 2 Sr at 2.78 Å"}, "shortest_distances_of_other_pairs_Å": {"Eu–Ti": 3.24, "Sr–Ti": 3.4, "Sr–Eu": 3.68, "Eu–Eu": 3.83, "Sr–Sr": 3.9, "Ti–Ti": 3.9}, "lowest_mixture_of_other_formulas": [{"formula": "Eu3Ti2O7", "space_group": "Cmcm", "share_of_atoms": 0.667, "formation_energy_eV_per_atom": -3.407, "structure_is_by_analogy": true}, {"formula": "Sr3Ti2O7", "space_group": "I4/mmm", "share_of_atoms": 0.333, "formation_energy_eV_per_atom": -3.395, "structure_is_from": "the Materials Project"}], "energy_above_that_mixture_meV_per_atom": -8}, "structure": {"cell": {"a": 3.902, "c": 20.053}, "sites": [["Sr", "2a", 0, 0, 0], ["Eu", "4e", 0, 0, 0.1836], ["Ti", "4e", 0, 0, 0.4012], ["O", "2b", 0, 0, 0.5], ["O", "4e", 0, 0, 0.3023], ["O", "8g", 0, 0.5, 0.0988]], "relaxed_in": "r²SCAN", "before_relaxation": {"source": "a calculated one from the Open Quantum Materials Database", "space_group": "I4/mmm", "cell": {"a": 3.883, "c": 19.938}, "sites": [["Sr", "2a", 0, 0, 0], ["Eu", "4e", 0, 0, 0.1843], ["Ti", "4e", 0, 0, 0.399], ["O", "2b", 0, 0, 0.5], ["O", "4e", 0, 0, 0.3017], ["O", "8g", 0, 0.5, 0.1001]]}}, "notes_on_the_results": {"notes": ["Through its 12 O, Sr shares faces with 4 Sr, 2 Eu and 8 Ti, and corners with 4 Sr and 8 Eu. Through its 9 O, Eu shares faces with 1 Sr, 4 Eu and 4 Ti, edges with 4 Eu, and corners with 4 Sr, 4 Eu and 1 Ti. Through its 6 O, Ti shares faces with 4 Sr and 4 Eu, and corners with 1 Eu and 5 Ti (Ti–O–Ti 180°).", "The formation energy is relative to fcc Sr (ferromagnetic in r²SCAN, unlike the real metal; the moments lower that metal by about 8 meV per Sr atom), distorted bcc Eu (antiferromagnetic in r²SCAN), ω-Ti (lower in r²SCAN than its usual form) and O₂ molecules.", "The relaxed crystal is itself among the listed phases, one from OQMD."]}, "run_times": {"relaxation_and_ground_state": ["The learned potential PET-OMat, first guess at the structure, which DFT may not use (12 atoms): 8 s on 4 vCPUs (Intel Xeon).", "r²SCAN single point, 14 runs (spin-polarised): from 14 s (12 atoms, 100 k-points, light settings) to 37 s (24 atoms, 64 k-points, light settings) on 4 vCPUs (Intel Xeon), summing to 5.0 min.", "r²SCAN single point, 7 runs (spin-polarised): from 5 s (24 atoms, 64 k-points, light settings) to 62 s (24 atoms, 400 k-points) on 16 vCPUs, summing to 2.7 min.", "r²SCAN relaxation (12 atoms, 256 k-points, spin-polarised, 6 steps): 28 s on 16 vCPUs (Intel Xeon).", "r²SCAN single point with band energies, 2 runs (24 atoms, 400 k-points, spin-polarised): 59 s (bands at 80 k-points) and 89 s (bands at 10 k-points) on 16 vCPUs (Intel Xeon).", "Together these used 1.8 vCPU-hours."]}}